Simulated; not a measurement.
{"formula": "La2Fe2C3", "space_group": "C2/m", "property": "relaxed structure and formation energy", "method": {"name": "r²SCAN", "program": "dft", "known_error": "On magnetic metals in our tests, it missed measured formation enthalpies by 0.08 eV per atom and volumes by 2% on average. Its competing phases and elements may have used any of our builds. Put on one zero, their energies agreed within 0.13 meV per atom in nine of ten, but about one magnetic run in fifty ended in another state."}, "notes": ["A learned potential took the relaxation's first steps, and DFT finished it. No distortion of lower symmetry was looked for, except any that an order of spins or orbitals brings, so the crystal may be unstable against one.", "The hull is built from a list of measured and predicted phases of these elements, in the same method. Most of those were relaxed by a learned potential and then loosely by DFT, which in a few left the potential's cell as it was.", "In our tests the cohesive energies of 22 transition metals missed by 0.4 eV per atom on average, and a compound carries its elements' errors in proportion.", "The states at the Fermi level are averaged over about 0.1 eV.", "A label such as C1 counts that element's sites, in the structure's order.", "The formation energy is relative to double hcp La, ferromagnetic bcc Fe and graphite.", "Our list of phases has no other structure of this formula, so none was compared.", "r²SCAN puts the magnetic metals Cr, Fe and Co too low in energy beside many of their compounds, so one that has been made can seem unstable, most of all where that element is among its competing phases. In our tests, the formation energies of CoSb, Co₂P, Zr₂Co, HfCo₂, FeGe, FeSi and Cr₃Si lay about 0.1 to 0.2 eV per atom above measured ones, but those of Pt's alloys with Cr or Fe (CrPt₃, FePt, FePt₃ and Fe₃Pt) lay about as far below.", "r²SCAN can give a metal moments that are too large, or that the real one lacks, and can choose the wrong order."], "structure": {"cell": {"a": 10.187, "b": 3.622, "c": 5.823, "beta": 104.5}, "sites": [["La", "4i", 0.3955, 0, 0.6875], ["Fe", "4i", 0.1614, 0, 0.9094], ["C", "2a", 0, 0, 0], ["C", "4i", 0.3021, 0, 0.2035]], "relaxed_in": "r²SCAN", "before_relaxation": {"source": "a calculated one from the Alexandria database", "space_group": "C2/m", "cell": {"a": 10.05, "b": 3.56, "c": 5.826, "beta": 103.42}, "sites": [["La", "4i", 0.3958, 0, 0.6823], ["Fe", "4i", 0.1615, 0, 0.9127], ["C", "2a", 0, 0, 0], ["C", "4i", 0.3015, 0, 0.2039]]}}, "values": {"formation_energy_eV_per_atom": -0.11, "energy_above_hull_meV_per_atom": 119, "cohesive_energy_eV_per_atom": 5.83, "band_gap_eV": 0.0, "states_at_fermi_level_per_eV_per_atom": 0.39, "unenhanced_sommerfeld_coefficient_mJ_per_K2_per_mol_of_atoms": 0.91, "density_g_per_cm3": 6.79, "volume_Å3_per_atom": 14.86, "magnetic_order": "antiferromagnetic", "kind_of_order_is_decided_in_this_method": true, "net_moment_μB_per_formula_unit": 0.0, "dimensions_of_bonding": 3, "is_polar": false, "nearest_neighbours_Å": {"Fe–C": 1.85, "La–C": 2.6}, "neighbours": {"La": "6 C at 2.60 to 2.99 Å, 5 Fe (1 at 2.98, 2 at 3.13 and 2 at 3.25 Å) and 6 La at 3.41 to 3.73 Å [1 more C at 3.37 Å]", "Fe": "4 C (1 at 1.85, 1 at 1.94 and 2 at 1.99 Å), 2 Fe at 2.59 Å and 5 La (1 at 2.98, 2 at 3.13 and 2 at 3.25 Å)", "C1": "2 Fe at 1.85 Å (180° apart) and 4 La at 2.60 Å", "C2": "3 Fe (1 at 1.94 and 2 at 1.99 Å) and 4 La (1 at 2.74, 2 at 2.89 and 1 at 2.99 Å)"}, "lowest_mixture_of_other_formulas": [{"formula": "La7Fe4C9", "space_group": "C2/m", "share_of_atoms": 0.44, "formation_energy_eV_per_atom": -0.253, "structure_is_by_analogy": true}, {"formula": "La4C7", "space_group": "P2_1/c", "share_of_atoms": 0.363, "formation_energy_eV_per_atom": -0.325, "structure_is_by_analogy": true}, {"formula": "Fe", "share_of_atoms": 0.198}], "energy_above_that_mixture_meV_per_atom": 119}, "notes_on_the_results": {"notes": ["Through its 6 C, La shares edges with 6 La and 5 Fe, and corners with 6 La (La–C–La 134 to 180°) and 6 Fe. Through its 4 C, Fe shares edges with 5 La and 2 Fe, and corners with 6 La and 3 Fe (Fe–C–Fe 131 to 180°)."]}, "run_times": {"relaxation_and_ground_state": ["The learned potential PET-OMat, first guess at the structure, which DFT may not use (7 atoms): 9 s on 4 vCPUs (Intel Xeon).", "r²SCAN single point, 5 runs (7 atoms): from 11 s (108 k-points, spin-polarised) to 14 s (576 k-points, light settings) on 4 vCPUs (AMD EPYC), summing to 60 s.", "r²SCAN single point, 32 runs: from 6 s (7 atoms, 432 k-points, spin-polarised, light settings) to 24 s (14 atoms, 256 k-points, spin-polarised, light settings) on 16 vCPUs, summing to 7.6 min.", "r²SCAN relaxation, 8 runs: from 11 s (7 atoms, 360 k-points, 7 steps) to 45 s (7 atoms, 360 k-points, spin-polarised, 12 steps) on 16 vCPUs (AMD EPYC), summing to 3.7 min.", "r²SCAN single point with band energies (7 atoms, 784 k-points, bands at 596 k-points, spin-polarised): 30 s on 16 vCPUs (AMD EPYC).", "Together these used 3.2 vCPU-hours."]}}